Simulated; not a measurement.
{"formula": "CdZnO2", "space_group": "P3m1", "property": "band gap", "method": {"name": "HSE06, without phonons or spin–orbit coupling, but for the values that name the coupling", "program": "dft", "known_error": "In our tests on 31 oxides and halides of Zn, Cd, Ga, In, Ge, Sn or Sb, HSE06's gap was nearly always narrower than the measured one, by 0.55 eV on average."}, "caution": "The crystal's structure or ground state is in some doubt; see the notes after the results.", "structure": {"cell": {"a": 3.381, "c": 5.623}, "sites": [["Cd", "1a", 0, 0, 0], ["Zn", "1b", "1/3", "2/3", 0.4928], ["O", "1a", 0, 0, 0.391], ["O", "1b", "1/3", "2/3", 0.8371]], "relaxed_in": "r²SCAN", "starting_structure": "a calculated one from the Materials Project"}, "values": {"band_gap_eV": 1.49, "gap_type": "direct", "valence_top_at": "Γ", "conduction_bottom_at": "Γ", "least_direct_gap_eV": 1.49, "band_gap_with_spin_orbit_eV": 1.48}, "ground_state": {"method": "r²SCAN", "program": "dft", "energy_above_hull_meV_per_atom": 92, "band_gap_eV": 0.43, "magnetic_order": "none"}, "notes_on_the_results": {"notes": ["The gap with spin–orbit coupling is HSE06's, less the 0.01 eV that the coupling takes from the gap in r²SCAN on this structure.", "The remaining notes are on the crystal's structure and ground state.", "Another structure of this formula, one from Alexandria in space group Pna2_1, lies 51 meV per atom below the crystal."]}, "run_times": {"this_property": ["HSE06 single point with band energies (4 atoms, 320 k-points, bands at 1 k-point): 12 s on 16 vCPUs (AMD EPYC).", "r²SCAN+SOC single point with band energies (4 atoms, 320 k-points, with a search for the band edges over many further k-points): 16 s on 4 vCPUs (AMD EPYC).", "Together these used 4.3 vCPU-minutes.", "Of these, the runs added for a study of the band edges with spin–orbit coupling (methods run: r²SCAN+SOC) used 64 vCPU-seconds.", "A calculation may also rest on runs that weren't added for it."]}}